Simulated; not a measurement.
{"material": "amorphous Hf₀.₈Si₀.₂O₂ on Si", "family": "amorphous insulators on silicon, germanium and other cubic channels", "design": {"channel": "Si", "host": "Hf", "guest": "Si", "share": 0.2, "nitrogen": 0}, "what": "one periodic stack of amorphous Hf₀.₈Si₀.₂O₂ and Si(001), with two interfaces", "formula": "Hf32O96Si96", "method": "A stack is periodic, with two abrupt interfaces on Si(001), and has no native oxide, interlayer, hydrogen or fixed charge. The insulator has just enough extra anions to take the electrons of the faces' cut bonds. The insulator was melted and quenched between the faces by the learned potential PET-MAD, with every mass set to 25 u, under restraints that keep the channel whole, its back bonds free of anions, the anions apart and the film unpolarised. Then r²SCAN relaxed it for up to about eight steps at one k-point, with the channel's inner planes held, and lined up the two sides by the potentials at their atoms. The insulator's edges are medians over 6 cells of the glass alone, which PET-MAD quenched and r²SCAN relaxed. They are from PBE0 with 1/ε∞ of exact exchange, in one snapshot of PET-MAD's zero-point and 300 K vibrations. The channel's edges are HSE06's at r²SCAN's lattice, with the valence edge raised as spin–orbit coupling raises r²SCAN's. The code is our DFT code, but for the channel's lattice and spin–orbit shift and the glass's ε∞, which are VASP's.", "check_against_measurements": {"summary": "This method failed its check, against internal photoemission from one group on 12 channels and photoemission from seven groups on silicon. Between channels, a change in the insulator's conduction edge over the channel's valence edge was 0.68 eV off (root mean square), where 0.5 was allowed and predicting no change gives 0.70. A change of insulator was 0.69 eV off for electrons, against 0.64, and 0.87 for holes, against 0.92. Without silica, both were about twice as far off as predicting no change. Against internal photoemission, the conduction edges of insulators other than silica lay 0.5 eV too low on silicon, on average, and 0.5 eV too high on germanium. Barriers for holes were 0.7 eV too high on average, and Al₂O₃'s and HfO₂'s on silicon 0.9 to 2.3 eV too high. Nine of the alloy channels weren't compared, SiGe among them. The channel's gap, which the barrier for electrons subtracts, is unchecked, as are the density, the permittivity and the bonds.", "properties": {}}, "caveats": ["The potential feels no long-range field, and it sets where the ions near the interface end up, and so the interface's dipole. Melting eight pairs again in r²SCAN moved their mean barriers by up to 0.7 eV, and the standard errors leave that out.", "A stack has a gap if r²SCAN gives it over 0.3 eV at its one k-point. The others are averaged in, and the mean is unsound if they are the majority.", "By our own rule, a cell is partly crystallised if its cations' strongest Bragg peak is over half a perfect crystal's. Glassy ones have 0.15 to 0.4 of it, and some lie between.", "The hybrid's gaps of these glasses can miss those of real films by about 2 eV either way. Silica's is 9.9 eV against a measured 8.9 (Afanas'ev and Stesmans, 2000)."], "against_photoemission": "This very pair wasn't compared. In the check's Hf₀.₇Si₀.₃O₂ on Si, the insulator's conduction edge over the channel's valence edge is 0.37 eV below the median of 2 series of measurements (whose values span 0.5 eV), and the barrier for holes is 1.20 eV above the median of 2 series of measurements (whose values span 0.6 eV). In the check's Hf₀.₉Si₀.₁O₂ on Si, the insulator's conduction edge over the channel's valence edge is 0.25 eV below one group's measured value, and the barrier for holes is 0.63 eV above one group's measured value. This design may miss by another amount.", "this_stack": {"electron_barrier_ev": 1.118, "hole_barrier_ev": 4.362, "r2scan_gap_at_one_k_point_ev": 1.219}, "mean_of_all_stacks": {"electron_barrier_ev": 1.78, "hole_barrier_ev": 3.702, "percent_with_a_gap": 90.0}, "partly_crystallised": false, "strongest_bragg_peak_of_the_cations": 0.235, "mean_atom_of_the_channel_faces": {"bonds_to_insulator_anions": 2.0, "bonds_to_insulator_cations": 0.0, "bonds_along_the_face": 0.0, "share_with_under_four_bonds": 0.0}, "largest_force_left_ev_angstrom": 0.12, "quench_ps": 13.8, "structure_from_learned_potential": {"lattice_angstrom": [[10.88, 0.0, 0.0], [0.0, 10.88, 0.0], [0.0, 0.0, 31.248]], "sites_fractional": [["Si", 0.0304, 0.0246, 0.4316], ["Si", 0.237, 0.2278, 0.4324], ["Si", 0.0279, 0.5361, 0.4385], ["Si", 0.2454, 0.7315, 0.4363], ["Si", 0.5213, 0.0229, 0.4355], ["Si", 0.7343, 0.2268, 0.4385], ["Si", 0.5283, 0.5178, 0.4418], ["Si", 0.726, 0.7406, 0.4393], ["Si", 0.1253, 0.3805, 0.3948], ["Si", 0.3792, 0.1241, 0.3899], ["Si", 0.1357, 0.8741, 0.392], ["Si", 0.3811, 0.6165, 0.3943], ["Si", 0.6309, 0.3756, 0.3958], ["Si", 0.8787, 0.1284, 0.3922], ["Si", 0.6246, 0.877, 0.3926], ["Si", 0.8778, 0.6356, 0.3959], ["Si", 0.0009, 0.2559, 0.3492], ["Si", 0.2539, 0.9996, 0.3473], ["Si", 0.0015, 0.7539, 0.3494], ["Si", 0.2523, 0.4989, 0.3494], ["Si", 0.5041, 0.2556, 0.3492], ["Si", 0.7525, 0.0006, 0.349], ["Si", 0.4992, 0.7493, 0.3496], ["Si", 0.7547, 0.5029, 0.3511], ["Si", 0.125, 0.125, 0.3046], ["Si", 0.375, 0.375, 0.3046], ["Si", 0.125, 0.625, 0.3046], ["Si", 0.375, 0.875, 0.3046], ["Si", 0.625, 0.125, 0.3046], ["Si", 0.875, 0.375, 0.3046], ["Si", 0.625, 0.625, 0.3046], ["Si", 0.875, 0.875, 0.3046], ["Si", 0.0, 0.0, 0.2611], ["Si", 0.25, 0.25, 0.2611], ["Si", 0.0, 0.5, 0.2611], ["Si", 0.25, 0.75, 0.2611], ["Si", 0.5, 0.0, 0.2611], ["Si", 0.75, 0.25, 0.2611], ["Si", 0.5, 0.5, 0.2611], ["Si", 0.75, 0.75, 0.2611], ["Si", 0.125, 0.375, 0.2176], ["Si", 0.375, 0.125, 0.2176], ["Si", 0.125, 0.875, 0.2176], ["Si", 0.375, 0.625, 0.2176], ["Si", 0.625, 0.375, 0.2176], ["Si", 0.875, 0.125, 0.2176], ["Si", 0.625, 0.875, 0.2176], ["Si", 0.875, 0.625, 0.2176], ["Si", 0.0, 0.25, 0.1741], ["Si", 0.25, 0.0, 0.1741], ["Si", 0.0, 0.75, 0.1741], ["Si", 0.25, 0.5, 0.1741], ["Si", 0.5, 0.25, 0.1741], ["Si", 0.75, 0.0, 0.1741], ["Si", 0.5, 0.75, 0.1741], ["Si", 0.75, 0.5, 0.1741], ["Si", 0.125, 0.125, 0.1306], ["Si", 0.375, 0.375, 0.1306], ["Si", 0.125, 0.625, 0.1306], ["Si", 0.375, 0.875, 0.1306], ["Si", 0.625, 0.125, 0.1306], ["Si", 0.875, 0.375, 0.1306], ["Si", 0.625, 0.625, 0.1306], ["Si", 0.875, 0.875, 0.1306], ["Si", 0.0011, 0.9976, 0.0854], ["Si", 0.245, 0.2512, 0.0881], ["Si", 0.0038, 0.4965, 0.0874], ["Si", 0.25, 0.7481, 0.086], ["Si", 0.5076, 0.998, 0.0875], ["Si", 0.7486, 0.244, 0.0851], ["Si", 0.504, 0.4962, 0.0864], ["Si", 0.7494, 0.7488, 0.0867], ["Si", 0.1223, 0.3703, 0.0416], ["Si", 0.3734, 0.1234, 0.0493], ["Si", 0.1252, 0.8718, 0.0406], ["Si", 0.3772, 0.6192, 0.0437], ["Si", 0.6222, 0.3677, 0.0407], ["Si", 0.8676, 0.1109, 0.0405], ["Si", 0.6332, 0.8775, 0.041], ["Si", 0.8727, 0.6156, 0.0458], ["Si", 0.9713, 0.2586, 0.0018], ["Si", 0.2794, 0.9833, 0.0031], ["Si", 0.9829, 0.7491, 0.0021], ["Si", 0.2727, 0.4752, 0.0001], ["Si", 0.4678, 0.2594, 0.0018], ["Si", 0.7807, 0.9605, 0.9888], ["Si", 0.4833, 0.7691, 0.004], ["Si", 0.77, 0.4748, 0.0001], ["O", 0.3648, 0.7005, 0.6717], ["Hf", 0.7162, 0.7713, 0.5485], ["O", 0.2344, 0.0434, 0.7368], ["Hf", 0.6935, 0.5859, 0.7646], ["O", 0.5172, 0.6383, 0.7869], ["O", 0.7479, 0.9673, 0.7167], ["O", 0.1581, 0.3722, 0.5433], ["Hf", 0.9798, 0.6365, 0.7333], ["Hf", 0.463, 0.324, 0.7261], ["Hf", 0.9063, 0.9993, 0.7538], ["O", 0.6491, 0.8387, 0.8666], ["O", 0.7848, 0.378, 0.8878], ["O", 0.122, 0.6295, 0.8849], ["Hf", 0.4275, 0.7221, 0.7369], ["O", 0.3064, 0.7379, 0.5705], ["Hf", 0.7901, 0.3161, 0.7327], ["Hf", 0.4457, 0.7405, 0.612], ["Si", 0.0172, 0.2308, 0.8071], ["O", 0.0152, 0.4467, 0.9225], ["O", 0.4053, 0.064, 0.6796], ["O", 0.9725, 0.4957, 0.485], ["Hf", 0.1214, 0.2139, 0.7066], ["O", 0.8131, 0.1565, 0.8741], ["O", 0.6055, 0.4412, 0.7343], ["Hf", 0.9465, 0.7089, 0.6223], ["Hf", 0.7122, 0.8189, 0.6795], ["O", 0.8851, 0.8528, 0.9867], ["O", 0.9231, 0.1736, 0.7242], ["O", 0.9224, 0.3306, 0.5624], ["O", 0.6536, 0.3225, 0.5745], ["Si", 0.3561, 0.3387, 0.6198], ["O", 0.4712, 0.9807, 0.4819], ["O", 0.3813, 0.3634, 0.7916], ["O", 0.1529, 0.8655, 0.5304], ["Hf", 0.5043, 0.8012, 0.9014], ["O", 0.0884, 0.6409, 0.5706], ["O", 0.2738, 0.0579, 0.9575], ["O", 0.018, 0.8547, 0.7593], ["O", 0.0079, 0.199, 0.9556], ["O", 0.5448, 0.8729, 0.6512], ["O", 0.5076, 0.579, 0.5992], ["O", 0.5304, 0.825, 0.5574], ["Si", 0.3803, 0.0371, 0.7296], ["Hf", 0.4105, 0.1854, 0.8309], ["O", 0.116, 0.299, 0.7749], ["O", 0.8745, 0.7349, 0.6873], ["Si", 0.234, 0.685, 0.856], ["Hf", 0.0202, 0.4803, 0.5446], ["O", 0.7764, 0.2642, 0.4869], ["Hf", 0.6261, 0.0662, 0.7626], ["O", 0.0804, 0.6633, 0.6697], ["O", 0.2932, 0.5669, 0.829], ["O", 0.373, 0.3695, 0.9874], ["O", 0.3731, 0.8684, 0.9944], ["O", 0.7288, 0.5399, 0.956], ["Hf", 0.9089, 0.3503, 0.6288], ["O", 0.8503, 0.4963, 0.7372], ["O", 0.3373, 0.5504, 0.7346], ["O", 0.6809, 0.4876, 0.8206], ["O", 0.2878, 0.8057, 0.7612], ["O", 0.842, 0.6962, 0.781], ["Si", 0.094, 0.5669, 0.9315], ["Hf", 0.3688, 0.897, 0.5239], ["Hf", 0.6433, 0.2399, 0.6398], ["O", 0.9188, 0.8851, 0.8567], ["O", 0.1168, 0.079, 0.6646], ["O", 0.2232, 0.5333, 0.955], ["O", 0.5443, 0.598, 0.8817], ["O", 0.6298, 0.1945, 0.7036], ["O", 0.5026, 0.4747, 0.4913], ["O", 0.2821, 0.3114, 0.7106], ["O", 0.1099, 0.5005, 0.7228], ["O", 0.904, 0.7934, 0.5605], ["O", 0.4852, 0.9337, 0.7434], ["O", 0.3551, 0.9381, 0.612], ["Hf", 0.2308, 0.563, 0.6779], ["O", 0.2986, 0.0641, 0.5429], ["O", 0.8092, 0.1907, 0.6162], ["Hf", 0.9701, 0.9529, 0.5355], ["O", 0.4649, 0.975, 0.9129], ["O", 0.3022, 0.0408, 0.8196], ["O", 0.6673, 0.2479, 0.7755], ["O", 0.1021, 0.8476, 0.6098], ["O", 0.4716, 0.3295, 0.6544], ["Hf", 0.9618, 0.7232, 0.8318], ["O", 0.8645, 0.3606, 0.9873], ["Si", 0.1609, 0.7695, 0.5693], ["O", 0.1508, 0.7916, 0.8328], ["Si", 0.4685, 0.9985, 0.6385], ["O", 0.0531, 0.0846, 0.5687], ["O", 0.8039, 0.0312, 0.5428], ["O", 0.3214, 0.7849, 0.4765], ["Si", 0.3958, 0.0969, 0.9291], ["O", 0.5413, 0.7331, 0.9582], ["O", 0.3545, 0.1842, 0.8902], ["Hf", 0.4852, 0.501, 0.8316], ["O", 0.0344, 0.0822, 0.7946], ["O", 0.1322, 0.1273, 0.4482], ["O", 0.7526, 0.9859, 0.9388], ["O", 0.3415, 0.7507, 0.8806], ["O", 0.75, 0.7976, 0.4866], ["O", 0.7022, 0.5954, 0.544], ["Hf", 0.7892, 0.2101, 0.5477], ["O", 0.0556, 0.2557, 0.8561], ["Hf", 0.208, 0.4682, 0.7764], ["Hf", 0.7715, 0.9709, 0.8735], ["O", 0.444, 0.1536, 0.7565], ["O", 0.5783, 0.1048, 0.8286], ["O", 0.9691, 0.9669, 0.4738], ["O", 0.864, 0.6382, 0.874], ["O", 0.7754, 0.0107, 0.7972], ["O", 0.0487, 0.3271, 0.6651], ["O", 0.6281, 0.6287, 0.4462], ["O", 0.0656, 0.5928, 0.7927], ["O", 0.7676, 0.3664, 0.6689], ["O", 0.3088, 0.2704, 0.4757], ["Hf", 0.5669, 0.4749, 0.5512], ["O", 0.1374, 0.6343, 0.4518], ["O", 0.9214, 0.529, 0.6084], ["O", 0.7542, 0.7674, 0.6187], ["O", 0.5573, 0.0933, 0.6154], ["O", 0.2722, 0.4565, 0.6302], ["O", 0.6195, 0.7083, 0.7174], ["Hf", 0.9447, 0.2863, 0.9048], ["O", 0.8797, 0.2885, 0.7985], ["O", 0.4934, 0.1757, 0.9593], ["O", 0.5336, 0.3321, 0.8549], ["O", 0.4114, 0.3527, 0.5701], ["O", 0.2752, 0.2141, 0.611], ["Hf", 0.2863, 0.2471, 0.5369], ["Hf", 0.184, 0.0409, 0.6089], ["Hf", 0.7232, 0.5484, 0.8932], ["O", 0.6268, 0.1245, 0.4463], ["Hf", 0.7064, 0.2727, 0.839], ["Hf", 0.184, 0.9334, 0.7904], ["O", 0.0297, 0.6721, 0.9604]]}, "structure_after_r2scan": {"lattice_angstrom": [[10.88, 0.0, 0.0], [0.0, 10.88, 0.0], [0.0, 0.0, 31.248]], "sites_fractional": [["Si", 0.0296, 0.0281, 0.4296], ["Si", 0.2344, 0.2314, 0.4298], ["Si", 0.0258, 0.5385, 0.4366], ["Si", 0.2413, 0.7347, 0.4354], ["Si", 0.5169, 0.0265, 0.4351], ["Si", 0.7319, 0.2269, 0.4372], ["Si", 0.5275, 0.5213, 0.4401], ["Si", 0.7246, 0.743, 0.4378], ["Si", 0.123, 0.3836, 0.3937], ["Si", 0.3776, 0.1263, 0.3892], ["Si", 0.1339, 0.8764, 0.3914], ["Si", 0.3795, 0.6199, 0.3945], ["Si", 0.6299, 0.3773, 0.3956], ["Si", 0.8763, 0.1298, 0.3915], ["Si", 0.6212, 0.8796, 0.3928], ["Si", 0.8759, 0.6375, 0.3952], ["Si", 0.0004, 0.2561, 0.3484], ["Si", 0.2539, 0.0, 0.3467], ["Si", 0.0015, 0.7543, 0.3487], ["Si", 0.2528, 0.5007, 0.3489], ["Si", 0.5045, 0.256, 0.3486], ["Si", 0.751, 0.0005, 0.3486], ["Si", 0.499, 0.7499, 0.3493], ["Si", 0.7543, 0.5032, 0.3505], ["Si", 0.125, 0.125, 0.3046], ["Si", 0.375, 0.375, 0.3046], ["Si", 0.125, 0.625, 0.3046], ["Si", 0.375, 0.875, 0.3046], ["Si", 0.625, 0.125, 0.3046], ["Si", 0.875, 0.375, 0.3046], ["Si", 0.625, 0.625, 0.3046], ["Si", 0.875, 0.875, 0.3046], ["Si", 0.0, 0.0, 0.2611], ["Si", 0.25, 0.25, 0.2611], ["Si", 0.0, 0.5, 0.2611], ["Si", 0.25, 0.75, 0.2611], ["Si", 0.5, 0.0, 0.2611], ["Si", 0.75, 0.25, 0.2611], ["Si", 0.5, 0.5, 0.2611], ["Si", 0.75, 0.75, 0.2611], ["Si", 0.125, 0.375, 0.2176], ["Si", 0.375, 0.125, 0.2176], ["Si", 0.125, 0.875, 0.2176], ["Si", 0.375, 0.625, 0.2176], ["Si", 0.625, 0.375, 0.2176], ["Si", 0.875, 0.125, 0.2176], ["Si", 0.625, 0.875, 0.2176], ["Si", 0.875, 0.625, 0.2176], ["Si", 0.0, 0.25, 0.1741], ["Si", 0.25, 0.0, 0.1741], ["Si", 0.0, 0.75, 0.1741], ["Si", 0.25, 0.5, 0.1741], ["Si", 0.5, 0.25, 0.1741], ["Si", 0.75, 0.0, 0.1741], ["Si", 0.5, 0.75, 0.1741], ["Si", 0.75, 0.5, 0.1741], ["Si", 0.125, 0.125, 0.1306], ["Si", 0.375, 0.375, 0.1306], ["Si", 0.125, 0.625, 0.1306], ["Si", 0.375, 0.875, 0.1306], ["Si", 0.625, 0.125, 0.1306], ["Si", 0.875, 0.375, 0.1306], ["Si", 0.625, 0.625, 0.1306], ["Si", 0.875, 0.875, 0.1306], ["Si", 1.0, 0.9985, 0.0854], ["Si", 0.244, 0.2519, 0.0877], ["Si", 0.0027, 0.4972, 0.0873], ["Si", 0.2493, 0.7491, 0.0858], ["Si", 0.5065, 0.9992, 0.0873], ["Si", 0.7474, 0.2451, 0.085], ["Si", 0.5017, 0.4977, 0.0861], ["Si", 0.7484, 0.7497, 0.0866], ["Si", 0.1194, 0.371, 0.0407], ["Si", 0.3723, 0.124, 0.0487], ["Si", 0.1239, 0.8731, 0.0404], ["Si", 0.3744, 0.6203, 0.0427], ["Si", 0.6198, 0.3687, 0.0403], ["Si", 0.8666, 0.1123, 0.0401], ["Si", 0.6305, 0.8775, 0.0406], ["Si", 0.8713, 0.6163, 0.0456], ["Si", 0.9678, 0.2603, 0.0006], ["Si", 0.2782, 0.9835, 0.0029], ["Si", 0.9802, 0.7514, 0.0025], ["Si", 0.2685, 0.4763, 0.9995], ["Si", 0.4641, 0.2617, 0.0014], ["Si", 0.7788, 0.962, 0.9903], ["Si", 0.4809, 0.77, 0.0033], ["Si", 0.7678, 0.4762, 0.0002], ["O", 0.3522, 0.7016, 0.6696], ["Hf", 0.707, 0.7789, 0.5464], ["O", 0.2196, 0.0493, 0.7342], ["Hf", 0.6803, 0.5927, 0.7625], ["O", 0.5046, 0.6441, 0.7845], ["O", 0.735, 0.9738, 0.715], ["O", 0.1521, 0.3783, 0.5401], ["Hf", 0.9671, 0.639, 0.7314], ["Hf", 0.4548, 0.327, 0.7225], ["Hf", 0.8924, 0.008, 0.7525], ["O", 0.6435, 0.844, 0.8665], ["O", 0.7729, 0.3858, 0.8853], ["O", 0.1159, 0.6362, 0.8846], ["Hf", 0.4141, 0.7274, 0.7342], ["O", 0.2951, 0.7363, 0.5706], ["Hf", 0.7756, 0.3225, 0.7301], ["Hf", 0.4365, 0.7403, 0.6097], ["Si", 0.004, 0.2394, 0.8056], ["O", 0.0065, 0.4539, 0.9203], ["O", 0.3905, 0.0663, 0.6766], ["O", 0.968, 0.4979, 0.4832], ["Hf", 0.1109, 0.2215, 0.7041], ["O", 0.7979, 0.1626, 0.8724], ["O", 0.5952, 0.4456, 0.7314], ["Hf", 0.9339, 0.7118, 0.6209], ["Hf", 0.7003, 0.8258, 0.6776], ["O", 0.8822, 0.8535, 0.9856], ["O", 0.9099, 0.1815, 0.7214], ["O", 0.916, 0.3334, 0.5609], ["O", 0.6498, 0.3245, 0.572], ["Si", 0.347, 0.3445, 0.6169], ["O", 0.4622, 0.9876, 0.4818], ["O", 0.3678, 0.3702, 0.7903], ["O", 0.1448, 0.8732, 0.5323], ["Hf", 0.4968, 0.8067, 0.9006], ["O", 0.0769, 0.6442, 0.5697], ["O", 0.2702, 0.0594, 0.9572], ["O", 0.0039, 0.8637, 0.7584], ["O", 0.0012, 0.2035, 0.9534], ["O", 0.5307, 0.8762, 0.649], ["O", 0.5026, 0.5812, 0.5973], ["O", 0.5201, 0.8267, 0.556], ["Si", 0.3655, 0.0423, 0.7269], ["Hf", 0.3962, 0.1926, 0.8293], ["O", 0.1046, 0.3062, 0.7738], ["O", 0.8617, 0.7402, 0.6858], ["Si", 0.2247, 0.6935, 0.8551], ["Hf", 0.012, 0.4832, 0.5426], ["O", 0.7772, 0.264, 0.4857], ["Hf", 0.6114, 0.0697, 0.7613], ["O", 0.0676, 0.6636, 0.6684], ["O", 0.2828, 0.5757, 0.8277], ["O", 0.3695, 0.3715, 0.9862], ["O", 0.3719, 0.8697, 0.9919], ["O", 0.7258, 0.5431, 0.9559], ["Hf", 0.8985, 0.3541, 0.6266], ["O", 0.8366, 0.5019, 0.7344], ["O", 0.3226, 0.5576, 0.7333], ["O", 0.6671, 0.4906, 0.8171], ["O", 0.275, 0.8133, 0.7583], ["O", 0.8292, 0.7006, 0.7792], ["Si", 0.0892, 0.571, 0.9311], ["Hf", 0.358, 0.9047, 0.5232], ["Hf", 0.634, 0.2427, 0.6367], ["O", 0.9103, 0.8919, 0.8552], ["O", 0.1096, 0.0916, 0.6607], ["O", 0.2182, 0.5323, 0.9537], ["O", 0.5361, 0.603, 0.8798], ["O", 0.6149, 0.2015, 0.7008], ["O", 0.4991, 0.4771, 0.4898], ["O", 0.2716, 0.319, 0.7077], ["O", 0.0978, 0.5031, 0.7221], ["O", 0.8951, 0.7946, 0.5594], ["O", 0.4709, 0.9394, 0.7409], ["O", 0.3439, 0.9448, 0.6072], ["Hf", 0.2184, 0.5638, 0.6764], ["O", 0.2819, 0.0744, 0.5403], ["O", 0.8003, 0.1915, 0.6148], ["Hf", 0.9576, 0.9522, 0.5328], ["O", 0.4618, 0.9807, 0.9117], ["O", 0.2881, 0.0484, 0.8162], ["O", 0.6546, 0.2513, 0.7731], ["O", 0.0916, 0.8495, 0.6104], ["O", 0.4617, 0.3338, 0.6517], ["Hf", 0.9498, 0.7295, 0.8301], ["O", 0.861, 0.3626, 0.9849], ["Si", 0.1509, 0.772, 0.5699], ["O", 0.1408, 0.7975, 0.8309], ["Si", 0.4553, 0.0016, 0.6356], ["O", 0.0318, 0.0868, 0.5674], ["O", 0.7896, 0.0279, 0.5411], ["O", 0.3118, 0.7904, 0.4769], ["Si", 0.3903, 0.1008, 0.9286], ["O", 0.537, 0.7355, 0.9564], ["O", 0.3464, 0.1848, 0.8888], ["Hf", 0.4749, 0.5076, 0.83], ["O", 0.0203, 0.0915, 0.7927], ["O", 0.1309, 0.1309, 0.447], ["O", 0.7506, 0.9899, 0.9397], ["O", 0.334, 0.7604, 0.8784], ["O", 0.7493, 0.8033, 0.4852], ["O", 0.6968, 0.6022, 0.5425], ["Hf", 0.7857, 0.208, 0.546], ["O", 0.0394, 0.2641, 0.8548], ["Hf", 0.1969, 0.4754, 0.7755], ["Hf", 0.7649, 0.9761, 0.8753], ["O", 0.4296, 0.1591, 0.7533], ["O", 0.561, 0.11, 0.8256], ["O", 0.9667, 0.9707, 0.4719], ["O", 0.8515, 0.6432, 0.8713], ["O", 0.762, 0.0174, 0.7956], ["O", 0.0397, 0.3366, 0.6626], ["O", 0.6276, 0.6314, 0.4472], ["O", 0.0538, 0.6013, 0.7908], ["O", 0.7565, 0.3701, 0.6662], ["O", 0.3079, 0.2781, 0.4725], ["Hf", 0.5649, 0.4789, 0.549], ["O", 0.1337, 0.637, 0.4512], ["O", 0.9088, 0.5324, 0.6072], ["O", 0.7438, 0.7753, 0.6171], ["O", 0.5463, 0.0967, 0.6133], ["O", 0.2648, 0.4631, 0.6276], ["O", 0.6066, 0.7141, 0.7149], ["Hf", 0.9322, 0.2947, 0.9047], ["O", 0.8666, 0.2963, 0.7962], ["O", 0.4883, 0.181, 0.9578], ["O", 0.5218, 0.3379, 0.853], ["O", 0.4067, 0.3596, 0.568], ["O", 0.2659, 0.2211, 0.6076], ["Hf", 0.2831, 0.2571, 0.5331], ["Hf", 0.1713, 0.0484, 0.6043], ["Hf", 0.7136, 0.5549, 0.8939], ["O", 0.6232, 0.1268, 0.447], ["Hf", 0.6943, 0.2793, 0.8368], ["Hf", 0.1703, 0.9391, 0.7882], ["O", 0.0263, 0.6758, 0.9602]]}, "definitions": "The barrier for holes is the channel's valence edge less the insulator's, and that for electrons is the insulator's conduction edge less the channel's. By our own rule, the glass's valence edge passes over one filled level for every 20 anions, which in oxides usually puts it 0.2 to 0.7 eV under the highest, and with nitrogen can put it further. Its conduction edge passes over up to as many empty levels that are spread over fewer than ten atoms.", "run_times": ["r²SCAN and HSE06 on the channel's crystal in our DFT code (8 atoms): 26 s on 16 vCPUs (Intel Xeon).", "melt, quench and vibrations of the glass with PET-MAD, 6 runs (105 atoms): 2,193 to 2,435 s each on 4 vCPUs (AMD EPYC).", "r²SCAN relaxation of the glass in our DFT code, 6 runs (105 atoms): 224 to 977 s each on 16 vCPUs (AMD EPYC, Intel Xeon).", "levels of the glass in our DFT code, once with HSE06 and twice with dielectric-dependent PBE0, 6 runs (105 atoms): 405 to 776 s each on 16 vCPUs (AMD EPYC, Intel Xeon).", "melt and quench of the insulator on the channel with PET-MAD, 10 runs (224 atoms): 800 to 1,470 s each on 16 vCPUs (AMD EPYC, Intel Xeon).", "r²SCAN relaxation of the stack in our DFT code, 10 runs (224 atoms): 174 to 347 s each on 16 vCPUs (AMD EPYC, Intel Xeon)."]}